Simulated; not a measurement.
{"formula": "MgRhPd14", "space_group": "Amm2", "property": "plasma frequency and Fermi velocity", "method": {"name": "r²SCAN", "program": "The DFT code and BoltzTraP2 26.3.1", "known_error": "In our tests on 28 metals, its plasma frequencies missed the measured ones by 13% in the median and were mostly too high, most of all in the magnets Fe and FeSn, at 1.7 and 2.6 times the measured."}, "notes": ["BoltzTraP2 interpolated the bands from 7436 irreducible k-points. The sums over the Fermi surface are at 300 K, without spin–orbit coupling. The plasma frequency is Drude's, unscreened. All electrons are taken to have one mean free path λ, which isn't calculated. Correlations that make electrons heavier are left out.", "These are the figures of the magnetic order that is given, and can change much with that order.", "The remaining notes are on the crystal's structure and ground state.", "r²SCAN can give a metal moments that are too large, or that the real one lacks, and can choose the wrong order."], "caution": "The crystal's structure or ground state is in some doubt; see the notes after the results.", "structure": {"cell": {"a": 9.064, "b": 5.528, "c": 9.555}, "sites": [["Mg", "2a", 0, 0, 0], ["Rh", "2a", 0, 0, 0.4992], ["Pd", "2b", 0.5, 0, 0.1657], ["Pd", "2b", 0.5, 0, 0.665], ["Pd", "4c", 0.2472, 0, 0.3339], ["Pd", "4c", 0.2497, 0, 0.8335], ["Pd", "4d", 0, 0.2501, 0.7513], ["Pd", "4e", 0.5, 0.2499, 0.9154], ["Pd", "8f", 0.2461, 0.2494, 0.5822]], "relaxed_in": "r²SCAN", "starting_structure": "a calculated one from the Alexandria database"}, "values": {"plasma_frequency_eV": 4.48, "rms_fermi_velocity_1e5_m_per_s": 3.23, "resistivity_times_mean_free_path_1e-16_ohm_m2": 10.2, "lowest_plasma_frequency_eV": 3.82, "highest_plasma_frequency_eV": 4.8, "resistivity_times_mean_free_path_along_best_axis_1e-16_ohm_m2": 8.95, "resistivity_times_mean_free_path_along_worst_axis_1e-16_ohm_m2": 13.8, "spin_polarisation_of_current_percent": 25}, "ground_state": {"method": "r²SCAN", "program": "dft", "energy_above_hull_meV_per_atom": 37, "magnetic_order": "ferromagnetic"}, "notes_on_the_results": {"notes": ["The plasma frequency is 4.80 eV along c, 4.74 along b and 3.82 along a, with a root mean square of 4.48.", "The resistivity times λ is 8.95 × 10⁻¹⁶ Ω m² along b, 9.01 along c and 13.8 along a, with a harmonic mean of 10.2.", "The mean plasma frequency is 3.53 eV for the majority spin and 2.75 eV for the minority spin, which add in squares. In these sums the two spins have 0.22 and 0.88 states per eV and atom, with root-mean-square velocities of 5.73 and 2.21 × 10⁵ m/s. With one relaxation time, the current's spin polarisation is 25%, in favour of the majority spin.", "The remaining notes are on the crystal's structure and ground state.", "The ground state leaves out spin–orbit coupling, which is strong on Rh, and can change or remove the moments, and with them the order and any gap."]}, "run_times": {"this_property": ["r²SCAN single point with band energies, 57 runs (16 atoms, 1,008 k-points, spin-polarised): from 78 s (bands at 160 k-points) to 7.6 min (bands at 266 k-points) on 16 vCPUs, summing to 3.0 h.", "BoltzTraP2, band interpolation and Boltzmann transport, 5 runs (16 atoms, 45 bands): from 19 s (72 irreducible k-points) to 68 s (2,712 irreducible k-points) on 4 vCPUs (Intel Xeon), summing to 2.8 min.", "BoltzTraP2, band interpolation and Boltzmann transport (16 atoms, 45 bands, 7,436 irreducible k-points): 4.1 min on 32 vCPUs (AMD EPYC).", "Together these used 51 vCPU-hours."]}}